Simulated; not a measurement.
{"formula": "SnV3O8", "space_group": "P1", "property": "surface energy and band edges", "of": {"face": "(0 1 0)", "terminations": ["O, with O at 0.11 Å, V at 0.75 Å, V at 0.90 Å, O at 1.58 Å, O at 1.67 Å and O at 2.41 Å beneath it as cut", "2 O, with Sn at 0.83 Å beneath it as cut"]}, "method": {"name": "r²SCAN+U (U = 1 eV on V) on a slab", "program": "dft"}, "notes": ["The cut breaks 12.0 V–O (1.93 to 2.07 Å) and 4.0 Sn–O (2.03 Å) bonds per nm², for the two new faces together.", "The slab's two sides differ, so its energy and stress are their means, and any pair of numbers is in the order of the terminations.", "With a U, the d or f electrons at a face may have several states, and no other was sought.", "The slab is bare and stoichiometric. A learned potential (PET-OMat) chose its cut.", "The values leave out spin–orbit coupling.", "The remaining notes are on the crystal's structure and ground state.", "r²SCAN+U can choose the wrong magnetic order, or give one to a crystal that really has none.", "A U can give moments to a compound with one d electron that really has none, as it does the metal SrVO₃, and VO₂, whose ions really pair.", "With a U, an order of the d orbitals can distort a crystal far more than it really does."], "caution": "Some of these results are doubtful; see the notes after them.", "structure": {"cell": {"a": 4.534, "b": 4.988, "c": 5.494, "alpha": 89.26, "beta": 89.34, "gamma": 89.15}, "sites": [["Sn", "1a", 0, 0, 0], ["V", "1a", 0.021, 0.5216, 0.346], ["V", "1a", 0.5043, 0.0197, 0.5032], ["V", "1a", 0.5152, 0.4917, 0.8309], ["O", "1a", 0.2299, 0.6506, 0.0481], ["O", "1a", 0.2344, 0.1705, 0.297], ["O", "1a", 0.2639, 0.6719, 0.5398], ["O", "1a", 0.2798, 0.1882, 0.7733], ["O", "1a", 0.7086, 0.8364, 0.7685], ["O", "1a", 0.7274, 0.3363, 0.5408], ["O", "1a", 0.7616, 0.3553, 0.0416], ["O", "1a", 0.7722, 0.8322, 0.2907]], "relaxed_in": "r²SCAN+U (U = 1 eV on V)", "starting_structure": "a calculated one from the Alexandria database", "slab": {"atoms": 60, "thickness_A": 24.9, "surface_cell": {"a": 4.53, "b": 5.49, "gamma": 89.3}}}, "values": {"mean_surface_energy_J_per_m2": null, "ionisation_energy_eV": null, "electron_affinity_eV": null}, "ground_state": {"method": "r²SCAN+U", "program": "dft", "energy_above_hull_meV_per_atom": 32, "magnetic_order": "ferromagnetic"}, "notes_on_the_results": {"notes": ["As cut, the slab has an electric field inside, from a polar cut or from charge that passes between its sides, and it wasn't relaxed. Another termination of this face needn't have one. Such a field tilts a slab's levels, and makes its energy depend on its thickness. So its figures are unreliable, and none is given as a value.", "The remaining notes are on the crystal's structure and ground state.", "The crystal's relaxation began in space group P2 with 12 atoms in the primitive cell, and didn't keep that symmetry."], "on_the_method": {"known_error": "None applies, since it gives no value."}}, "run_times": {"this_property": ["The learned potential PET-OMat, first guess at the structure, which DFT may not use (12 atoms): 9 s on 4 vCPUs (Intel Xeon).", "The learned potential PET-OMat, screening and relaxations of candidate slabs, 5 runs (at most 96 atoms): from 1.8 min (1 face) to 6.5 min (14 faces) on 16 vCPUs, summing to 16 min.", "r²SCAN+U single point, 35 runs (spin-polarised): from 19 s (12 atoms, 240 k-points) to 36 min (144 atoms, 12 k-points, cell with vacuum) on 16 vCPUs (AMD EPYC), summing to 2.8 h.", "r²SCAN+U single point, 6 runs (spin-polarised, cell with vacuum): from 5.3 min (60 atoms, 120 k-points) to 67 min (120 atoms, 60 k-points) on 32 vCPUs, summing to 2.5 h.", "r²SCAN+U relaxation in a fixed cell, 14 runs (spin-polarised): from 40 s (12 atoms, 240 k-points, 7 steps) to 19 min (60 atoms, 40 k-points, cell with vacuum, 17 steps) on 16 vCPUs (AMD EPYC), summing to 95 min.", "r²SCAN+U single point with band energies, 3 runs (spin-polarised): from 16 s (12 atoms, 160 k-points, bands at 1 k-point) to 9.2 min (60 atoms, 96 k-points, bands at 29 k-points, cell with vacuum) on 16 vCPUs (AMD EPYC), summing to 18 min.", "r²SCAN+U single point with band energies (12 atoms, 54 k-points, bands at 1 k-point, spin-polarised): 12 s on 4 vCPUs (AMD EPYC).", "HSE06 single point with band energies (12 atoms, 54 k-points, bands at 6 k-points, spin-polarised): 59 s on 16 vCPUs (AMD EPYC).", "HSE06 single point, 2 runs (spin-polarised, cell with vacuum): 78 min (48 atoms, 9 k-points) and 85 min (36 atoms, 15 k-points) on 16 vCPUs (AMD EPYC).", "Together these used 204 vCPU-hours.", "These runs were for 9 cuts of its faces together."]}}